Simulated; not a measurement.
{"formula": "C8H16CuF6N4O4", "space_group": "C2/c", "property": "Bader charges", "method": {"name": "r²SCAN+rVV10, with Bader's analysis of the density", "program": "our DFT code", "known_error": "In our tests on over 100 crystals, our DFT code's and VASP's mean charges of an element differed by 0.01 e in the median, and by about 0.3 e at most, in perchlorates, where our DFT code's match a calculation with all the electrons."}, "notes": ["Sites are numbered by element in the order of the structure's list, and are given only where an element's atoms differ by 0.05 e or more.", "A Bader charge is not an oxidation state: in a salt it's usually smaller, and in an alloy it also counts how the atoms share the space.", "Our own script averages the atoms' charges, and gives any maximum of the density on a bond between two like atoms of a non-metal or metalloid to those atoms.", "The remaining notes are on the crystal's structure and ground state.", "Without a U, the gap in r²SCAN+rVV10 of a compound with moments on an open d shell can be several times too narrow.", "r²SCAN+rVV10 can choose the wrong magnetic order, or give one to a crystal that really has none."], "caution": "The crystal's structure or ground state is in some doubt; see the notes after the results.", "values": {"mean_charges_e": {"N": -1.13, "H": 0.24, "Cu": 1.08, "C": 1.09, "O": -1.26, "F": -0.68}, "charges_of_unlike_sites_e": {"H1": 0.05, "H2": 0.04, "H3": 0.03, "H4": 0.43, "H5": 0.45, "H6": 0.04, "H7": 0.46, "H8": 0.43, "C1": 0.34, "C2": 0.33, "C3": 1.87, "C4": 1.81}, "mean_basin_volumes_Å3": {"N": 11.8, "H": 4.6, "Cu": 10.1, "C": 5.7, "O": 16.5, "F": 14.5}}, "structure": {"cell": {"a": 16.581, "b": 8.852, "c": 11.147, "beta": 125.73}, "sites": [["N", "8f", 0.06, 0.1592, 0.1555], ["N", "8f", 0.0844, 0.1676, 0.6415], ["H", "8f", 0.0216, 0.3391, 0.938], ["H", "8f", 0.0245, 0.3901, 0.1617], ["H", "8f", 0.0735, 0.2586, 0.4053], ["H", "8f", 0.0758, 0.1178, 0.2524], ["H", "8f", 0.0807, 0.1603, 0.7295], ["H", "8f", 0.0969, 0.4029, 0.6152], ["H", "8f", 0.1253, 0.189, 0.1713], ["H", "8f", 0.1582, 0.1639, 0.6861], ["Cu", "4a", 0, 0, 0], ["C", "8f", 0.0092, 0.288, 0.4044], ["C", "8f", 0.0425, 0.3117, 0.5618], ["C", "8f", 0.1945, 0.0986, 0.0237], ["C", "8f", 0.2206, 0.4976, 0.9581], ["O", "8f", 0.1093, 0.0583, 0.9172], ["O", "8f", 0.2202, 0.1956, 0.12], ["F", "8f", 0.131, 0.4315, 0.8763], ["F", "8f", 0.213, 0.3718, 0.3875], ["F", "8f", 0.2375, 0.4623, 0.5873]], "relaxed_in": "r²SCAN+rVV10", "starting_structure": "a measured one from the Crystallography Open Database"}, "ground_state": {"method": "r²SCAN+rVV10", "program": "our DFT code", "energy_above_hull_meV_per_atom": 220, "magnetic_order": "antiferromagnetic", "kind_of_order_is_decided_in_this_method": false}, "notes_on_the_results": {"notes": ["The remaining notes are on the crystal's structure and ground state.", "Its volume ends 8% smaller than in the measured structure from which it began. The calculation leaves out thermal and zero-point expansion.", "The magnetic order is undecided, since the lowest states are too close to rank with confidence.", "The gap depends on the order: in r²SCAN+rVV10 and on the same k-points, another state, with a net moment of 1.0 μB per formula unit, has a gap that is 0.06 eV narrower."]}, "run_times": {"this_property": ["Our DFT code, r²SCAN+rVV10 single point with Bader charges (78 atoms, 72 k-points, spin-polarised): 2.9 min on 16 vCPUs (Intel Xeon)."]}}